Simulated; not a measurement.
{"formula": "Th6C3N2H", "space_group": "C2/m", "property": "electric field gradients and quadrupole couplings", "method": {"name": "r²SCAN", "program": "dft", "known_error": "In our tests on 74 crystals, 83 quadrupole couplings of various elements lay typically 10% from the measured ones, and within 25% four times in five, though small ones can be far off."}, "notes": ["The gradients are for atoms at rest. Vzz is the tensor's principal value of largest size. A coupling is the size of eQVzz/h, for the isotope's tabulated quadrupole moment Q (Stone, IAEA, INDC(NDS)-0833, 2021). A site's number counts its element's sites in the structure's order.", "Spin–orbit coupling is left out, which can move the gradients at and beside Th. In our tests it moved some heavy elements' by next to nothing, and Bi's in Bi₂Se₃ by over half.", "We haven't compared a gradient at Th1 and Th2 with measurement, so the known error doesn't cover it.", "Our tests had no ²H, and no ¹⁴N in a molecule. Where water or a CH₃, NH₃ or NH₄ group turns, a measured coupling is an average, and can be far smaller."], "caution": "Some of these results are doubtful; see the notes after them.", "structure": {"cell": {"a": 6.478, "b": 11.215, "c": 6.407, "beta": 109.77}, "sites": [["Th", "4i", 0.2397, 0, 0.7567], ["Th", "8j", 0.2443, 0.1728, 0.2486], ["C", "2a", 0, 0, 0], ["C", "4g", 0, 0.3299, 0], ["N", "4h", 0, 0.165, 0.5], ["H", "2d", 0, 0.5, 0.5]], "relaxed_in": "r²SCAN", "starting_structure": "a calculated one from the Alexandria database"}, "values": {"sites": {"Th1": {"Vzz_1e21_V_per_m2": 40.1, "asymmetry": 0.05, "isotope": "229Th", "quadrupole_coupling_size_MHz": 3016, "highest_NQR_line_MHz": 904}, "Th2": {"Vzz_1e21_V_per_m2": 38.8, "asymmetry": 0.14, "isotope": "229Th", "quadrupole_coupling_size_MHz": 2915, "highest_NQR_line_MHz": 871}, "C1": {"Vzz_1e21_V_per_m2": 0.2, "asymmetry": 0.81}, "C2": {"Vzz_1e21_V_per_m2": 0.13, "asymmetry": 0.29}, "N": {"Vzz_1e21_V_per_m2": -0.05, "asymmetry": 0.16, "Vzz_axis": "at 46° to its shortest bond (to Th)", "isotope": "14N", "quadrupole_coupling_size_MHz": 0.024, "highest_NQR_line_MHz": 0.019}, "H": {"Vzz_1e21_V_per_m2": 0.02}}}, "ground_state": {"method": "r²SCAN", "program": "dft", "energy_above_hull_meV_per_atom": 11, "magnetic_order": "none"}, "notes_on_the_results": {"notes": ["At N, a coarser mesh of k-points changes the gradient by 27%.", "By Löwdin's projections, N's p orbital along the axis of Vzz holds 1.36 electrons, and the two across it 1.37 each on average. These counts move charge from anions to cations, so they compare only between sites with like neighbours, and to about 0.03 electron. In our tests an imbalance of under 0.2 electron followed the gradient poorly.", "At Th1, Th2, C1, C2 and H, a coarser mesh of k-points may change the gradient by up to a quarter, or by 0.04 × 10²¹ V/m² where it is small.", "At H the asymmetry comes out as 0.75, and 2H's coupling and highest NQR line as 0.0011 and 0.0011 MHz. Only Vzz is given as a value, and it shows only that the gradient is near zero, since in a metal so small a one may be mostly the k-mesh's noise.", "Where the asymmetry is near 1, Vzz's sign and axis say little."]}, "run_times": {"this_property": ["r²SCAN single point with electric field gradients, 2 runs (12 atoms): 18 s (8×8×8 k-mesh) and 85 s (10×10×10 k-mesh) on 16 vCPUs (Intel Xeon).", "r²SCAN single point (12 atoms, 8×8×8 k-mesh): 24 s on 16 vCPUs (Intel Xeon).", "Together these used 34 vCPU-minutes."]}}